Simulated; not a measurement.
{"material": "amorphous La₀.₉Tm₀.₁O₁.₅ on AlGaAs₂", "family": "amorphous insulators on silicon, germanium and other cubic channels", "design": {"channel": "AlGaAs2", "host": "La", "guest": "Tm", "share": 0.1, "nitrogen": 0}, "what": "one periodic stack of amorphous La₀.₉Tm₀.₁O₁.₅ and AlGaAs₂(001), with two interfaces", "formula": "Al24Ga24La43Tm5As40O84", "method": "A stack is periodic, with two abrupt interfaces on AlGaAs₂(001), and has no native oxide, interlayer, hydrogen or fixed charge. Both of the channel's faces end in Al and Ga. The insulator has just enough extra anions to take the electrons of the faces' cut bonds. The channel is an unstrained, ordered cell of eight atoms, and not a random alloy. The insulator was melted and quenched between the faces by the learned potential PET-MAD, with every mass set to 25 u, under restraints that keep the channel whole, its back bonds free of anions, the anions apart and the film unpolarised. Then r²SCAN relaxed it for up to about eight steps at one k-point, with the channel's inner planes held, and lined up the two sides by the potentials at their atoms. The insulator's edges are medians over 6 cells of the glass alone, which PET-MAD quenched and r²SCAN relaxed. They are from PBE0 with 1/ε∞ of exact exchange, in one snapshot of PET-MAD's zero-point and 300 K vibrations. The channel's edges are HSE06's at r²SCAN's lattice, with the valence edge raised as spin–orbit coupling raises r²SCAN's. The code is our DFT code, but for the channel's lattice and spin–orbit shift and the glass's ε∞, which are VASP's.", "check_against_measurements": {"summary": "This method failed its check, against internal photoemission from one group on 12 channels and photoemission from seven groups on silicon. Between channels, a change in the insulator's conduction edge over the channel's valence edge was 0.68 eV off (root mean square), where 0.5 was allowed and predicting no change gives 0.70. A change of insulator was 0.69 eV off for electrons, against 0.64, and 0.87 for holes, against 0.92. Without silica, both were about twice as far off as predicting no change. Against internal photoemission, the conduction edges of insulators other than silica lay 0.5 eV too low on silicon, on average, and 0.5 eV too high on germanium. Barriers for holes were 0.7 eV too high on average, and Al₂O₃'s and HfO₂'s on silicon 0.9 to 2.3 eV too high. Nine of the alloy channels weren't compared, SiGe among them. The channel's gap, which the barrier for electrons subtracts, is unchecked, as are the density, the permittivity and the bonds.", "properties": {}}, "known_limit": "Where our DFT code holds a lanthanide's 4f shell in the core, it uses pslibrary's PAW files with an added f projector. That projector was set by agreement with VASP, so a repeat in VASP isn't wholly independent.", "caveats": ["The potential feels no long-range field, and it sets where the ions near the interface end up, and so the interface's dipole. Melting eight pairs again in r²SCAN moved their mean barriers by up to 0.7 eV, and the standard errors leave that out.", "A stack has a gap if r²SCAN gives it over 0.3 eV at its one k-point. The others are averaged in, and the mean is unsound if they are the majority.", "The learned potential treated Tm as Lu. DFT has Tm with its 4f shell in the core, so the edges leave out any 4f levels.", "By our own rule, a cell is partly crystallised if its cations' strongest Bragg peak is over half a perfect crystal's. Glassy ones have 0.15 to 0.4 of it, and some lie between.", "The hybrid's gaps of these glasses can miss those of real films by about 2 eV either way. Silica's is 9.9 eV against a measured 8.9 (Afanas'ev and Stesmans, 2000)."], "this_stack": {"electron_barrier_ev": 0.977, "hole_barrier_ev": 2.368, "r2scan_gap_at_one_k_point_ev": 2.155}, "mean_of_all_stacks": {"electron_barrier_ev": 1.108, "hole_barrier_ev": 2.237, "percent_with_a_gap": 100.0}, "partly_crystallised": false, "strongest_bragg_peak_of_the_cations": 0.22, "mean_atom_of_the_channel_faces": {"bonds_to_insulator_anions": 2.0, "bonds_to_insulator_cations": 0.0, "bonds_along_the_face": 0.0, "share_with_under_four_bonds": 0.0}, "largest_force_left_ev_angstrom": 0.106, "quench_ps": 13.8, "structure_from_learned_potential": {"lattice_angstrom": [[11.347, 0.0, 0.0], [0.0, 11.347, 0.0], [0.0, 0.0, 33.771]], "sites_fractional": [["Al", 0.0365, 0.0189, 0.4212], ["Ga", 0.2367, 0.2263, 0.415], ["Al", 0.9833, 0.4709, 0.4217], ["Ga", 0.2839, 0.7766, 0.4232], ["Al", 0.4803, 0.9815, 0.4286], ["Ga", 0.7692, 0.2732, 0.4116], ["Al", 0.5369, 0.5152, 0.4245], ["Ga", 0.7369, 0.7265, 0.421], ["As", 0.1263, 0.3734, 0.3777], ["As", 0.3859, 0.1181, 0.3789], ["As", 0.135, 0.8727, 0.3792], ["As", 0.3836, 0.6223, 0.3829], ["As", 0.6252, 0.3827, 0.3748], ["As", 0.8839, 0.1208, 0.3786], ["As", 0.6258, 0.8778, 0.383], ["As", 0.8832, 0.6241, 0.3796], ["Al", 0.0011, 0.2502, 0.3353], ["Ga", 0.254, 0.0006, 0.3358], ["Al", 0.0035, 0.7522, 0.3368], ["Ga", 0.2535, 0.5032, 0.3372], ["Al", 0.5008, 0.2503, 0.3358], ["Ga", 0.75, 0.9988, 0.3373], ["Al", 0.5024, 0.7519, 0.3381], ["Ga", 0.7548, 0.5057, 0.335], ["As", 0.1246, 0.125, 0.294], ["As", 0.3754, 0.375, 0.294], ["As", 0.1246, 0.625, 0.294], ["As", 0.3754, 0.875, 0.294], ["As", 0.6246, 0.125, 0.294], ["As", 0.8754, 0.375, 0.294], ["As", 0.6246, 0.625, 0.294], ["As", 0.8754, 0.875, 0.294], ["Al", 0.0, 0.0, 0.252], ["Ga", 0.25, 0.25, 0.252], ["Al", 0.0, 0.5, 0.252], ["Ga", 0.25, 0.75, 0.252], ["Al", 0.5, 0.0, 0.252], ["Ga", 0.75, 0.25, 0.252], ["Al", 0.5, 0.5, 0.252], ["Ga", 0.75, 0.75, 0.252], ["As", 0.1246, 0.375, 0.21], ["As", 0.3754, 0.125, 0.21], ["As", 0.1246, 0.875, 0.21], ["As", 0.3754, 0.625, 0.21], ["As", 0.6246, 0.375, 0.21], ["As", 0.8754, 0.125, 0.21], ["As", 0.6246, 0.875, 0.21], ["As", 0.8754, 0.625, 0.21], ["Al", 0.0, 0.25, 0.168], ["Ga", 0.25, 0.0, 0.168], ["Al", 0.0, 0.75, 0.168], ["Ga", 0.25, 0.5, 0.168], ["Al", 0.5, 0.25, 0.168], ["Ga", 0.75, 0.0, 0.168], ["Al", 0.5, 0.75, 0.168], ["Ga", 0.75, 0.5, 0.168], ["As", 0.1246, 0.125, 0.126], ["As", 0.3754, 0.375, 0.126], ["As", 0.1246, 0.625, 0.126], ["As", 0.3754, 0.875, 0.126], ["As", 0.6246, 0.125, 0.126], ["As", 0.8754, 0.375, 0.126], ["As", 0.6246, 0.625, 0.126], ["As", 0.8754, 0.875, 0.126], ["Al", 0.9953, 0.0076, 0.0835], ["Ga", 0.2524, 0.2469, 0.0833], ["Al", 0.002, 0.4982, 0.084], ["Ga", 0.2527, 0.7504, 0.0833], ["Al", 0.4992, 0.0003, 0.0827], ["Ga", 0.7516, 0.249, 0.0826], ["Al", 0.4978, 0.5009, 0.0827], ["Ga", 0.7532, 0.7489, 0.0849], ["As", 0.1276, 0.3763, 0.0407], ["As", 0.3686, 0.1179, 0.0382], ["As", 0.1239, 0.8827, 0.0438], ["As", 0.3826, 0.6365, 0.0386], ["As", 0.616, 0.3641, 0.0407], ["As", 0.8812, 0.1354, 0.0361], ["As", 0.6345, 0.8773, 0.0439], ["As", 0.8824, 0.6246, 0.0409], ["Al", 0.0368, 0.237, 0.9934], ["Ga", 0.2174, 0.0145, 0.996], ["Al", 0.9853, 0.7846, 0.002], ["Ga", 0.2697, 0.4896, 0.0012], ["Al", 0.4634, 0.264, 0.9963], ["Ga", 0.7687, 0.9824, 0.9996], ["Al", 0.5449, 0.739, 0.9984], ["Ga", 0.7295, 0.5116, 0.0059], ["O", 0.3847, 0.3229, 0.6943], ["O", 0.0695, 0.6616, 0.7828], ["O", 0.6982, 0.2282, 0.4587], ["O", 0.494, 0.8216, 0.9592], ["La", 0.4949, 0.2005, 0.7322], ["O", 0.1364, 0.119, 0.4399], ["O", 0.5724, 0.0644, 0.8747], ["O", 0.4616, 0.9877, 0.7433], ["O", 0.8946, 0.0902, 0.5242], ["O", 0.3811, 0.3855, 0.9833], ["O", 0.2586, 0.0415, 0.8439], ["La", 0.804, 0.2679, 0.7414], ["La", 0.1565, 0.8258, 0.8254], ["O", 0.4033, 0.4544, 0.8369], ["La", 0.2615, 0.9657, 0.7154], ["O", 0.6671, 0.1984, 0.6942], ["La", 0.772, 0.0229, 0.4731], ["La", 0.7523, 0.4043, 0.4983], ["O", 0.7979, 0.3397, 0.8079], ["La", 0.3023, 0.7398, 0.9366], ["O", 0.0532, 0.7831, 0.5361], ["La", 0.4371, 0.6864, 0.8452], ["O", 0.6285, 0.3731, 0.8907], ["O", 0.3377, 0.768, 0.785], ["La", 0.603, 0.4189, 0.8153], ["O", 0.4253, 0.6607, 0.7009], ["O", 0.4639, 0.6056, 0.9088], ["O", 0.152, 0.7792, 0.7015], ["O", 0.8696, 0.3844, 0.5552], ["O", 0.5999, 0.3066, 0.5278], ["O", 0.002, 0.3162, 0.9499], ["O", 0.7894, 0.7798, 0.4701], ["O", 0.2167, 0.7187, 0.4696], ["O", 0.2988, 0.281, 0.4619], ["O", 0.184, 0.1056, 0.671], ["O", 0.2961, 0.6829, 0.6078], ["O", 0.4212, 0.6309, 0.5161], ["La", 0.1102, 0.7272, 0.6364], ["La", 0.3915, 0.4865, 0.6559], ["Tm", 0.5972, 0.9139, 0.9157], ["O", 0.6467, 0.6065, 0.8406], ["La", 0.5187, 0.031, 0.5467], ["O", 0.8635, 0.1718, 0.8924], ["O", 0.36, 0.9391, 0.6531], ["La", 0.4654, 0.7905, 0.6319], ["O", 0.6375, 0.6272, 0.9817], ["O", 0.7934, 0.4448, 0.6569], ["O", 0.4857, 0.8297, 0.5637], ["O", 0.0049, 0.56, 0.6135], ["La", 0.7166, 0.245, 0.9392], ["La", 0.3089, 0.1241, 0.6135], ["O", 0.7582, 0.7155, 0.7563], ["O", 0.9108, 0.4591, 0.734], ["O", 0.4852, 0.4336, 0.4641], ["O", 0.9562, 0.8578, 0.8445], ["La", 0.2442, 0.6252, 0.7402], ["La", 0.7374, 0.1611, 0.8406], ["La", 0.9737, 0.0914, 0.6636], ["La", 0.3652, 0.0748, 0.9082], ["La", 0.1792, 0.2976, 0.7076], ["La", 0.0655, 0.2062, 0.8972], ["La", 0.137, 0.4104, 0.5875], ["O", 0.5636, 0.4612, 0.6161], ["O", 0.8331, 0.1466, 0.6146], ["O", 0.8368, 0.0972, 0.7882], ["La", 0.0413, 0.1078, 0.788], ["O", 0.1763, 0.5189, 0.6806], ["O", 0.2616, 0.1671, 0.7569], ["O", 0.8785, 0.8741, 0.9802], ["O", 0.9668, 0.9443, 0.4586], ["O", 0.6321, 0.4126, 0.745], ["La", 0.5454, 0.802, 0.7384], ["O", 0.5147, 0.212, 0.8015], ["O", 0.5136, 0.13, 0.6083], ["O", 0.1242, 0.1288, 0.9715], ["O", 0.0774, 0.2827, 0.8324], ["O", 0.2498, 0.4589, 0.5337], ["La", 0.6605, 0.2585, 0.6309], ["La", 0.7597, 0.7672, 0.8235], ["La", 0.4502, 0.9978, 0.8174], ["O", 0.6682, 0.5545, 0.5381], ["O", 0.0414, 0.3147, 0.65], ["O", 0.7245, 0.798, 0.8947], ["La", 0.6079, 0.7297, 0.5127], ["O", 0.5035, 0.2182, 0.9486], ["La", 0.2672, 0.5042, 0.4716], ["O", 0.3943, 0.1944, 0.5277], ["O", 0.6971, 0.9341, 0.5276], ["O", 0.5811, 0.8398, 0.8068], ["O", 0.5373, 0.0541, 0.4696], ["La", 0.7236, 0.5628, 0.71], ["O", 0.8695, 0.3805, 0.4365], ["O", 0.8797, 0.9405, 0.6977], ["O", 0.218, 0.5337, 0.9509], ["O", 0.6424, 0.7697, 0.6754], ["O", 0.9059, 0.6793, 0.6792], ["O", 0.1152, 0.2071, 0.5675], ["La", 0.407, 0.4095, 0.9121], ["Tm", 0.8121, 0.8213, 0.6537], ["La", 0.7897, 0.5502, 0.5952], ["O", 0.6336, 0.6182, 0.4437], ["La", 0.0083, 0.7424, 0.4715], ["O", 0.7821, 0.7567, 0.5937], ["La", 0.9635, 0.7968, 0.7375], ["O", 0.278, 0.2571, 0.8895], ["O", 0.6994, 0.0334, 0.9535], ["La", 0.2884, 0.7725, 0.539], ["Tm", 0.4969, 0.246, 0.4767], ["O", 0.9985, 0.1977, 0.7292], ["O", 0.2643, 0.9472, 0.9487], ["O", 0.0543, 0.7283, 0.9597], ["O", 0.4338, 0.8741, 0.8803], ["La", 0.213, 0.1339, 0.5102], ["La", 0.2871, 0.2906, 0.8163], ["Tm", 0.9792, 0.4782, 0.6713], ["La", 0.9251, 0.8191, 0.9113], ["O", 0.2373, 0.7127, 0.8732], ["La", 0.0026, 0.4672, 0.796], ["O", 0.8988, 0.6174, 0.9022], ["O", 0.9773, 0.8993, 0.623], ["Tm", 0.9272, 0.213, 0.5667], ["O", 0.3179, 0.3544, 0.6092], ["O", 0.7872, 0.4464, 0.9588], ["O", 0.1044, 0.9338, 0.7641], ["O", 0.0528, 0.5358, 0.4613], ["La", 0.8975, 0.8978, 0.5596], ["O", 0.3862, 0.877, 0.4472], ["La", 0.6847, 0.5775, 0.9118], ["O", 0.2942, 0.9889, 0.5532], ["La", 0.4651, 0.4453, 0.5523], ["La", 0.0016, 0.5254, 0.9517], ["O", 0.1802, 0.4267, 0.7686]]}, "structure_after_r2scan": {"lattice_angstrom": [[11.347, 0.0, 0.0], [0.0, 11.347, 0.0], [0.0, 0.0, 33.771]], "sites_fractional": [["Al", 0.0298, 0.0212, 0.4222], ["Ga", 0.2298, 0.2225, 0.4135], ["Al", 0.9768, 0.4695, 0.421], ["Ga", 0.277, 0.7727, 0.423], ["Al", 0.4728, 0.9737, 0.4273], ["Ga", 0.7677, 0.2695, 0.4113], ["Al", 0.5309, 0.5131, 0.4234], ["Ga", 0.731, 0.7248, 0.4224], ["As", 0.121, 0.3719, 0.377], ["As", 0.3805, 0.1139, 0.3783], ["As", 0.1322, 0.8752, 0.3796], ["As", 0.3773, 0.6189, 0.3824], ["As", 0.6232, 0.3803, 0.3746], ["As", 0.8824, 0.1203, 0.3777], ["As", 0.6247, 0.8762, 0.3828], ["As", 0.8779, 0.6244, 0.3796], ["Al", 0.9989, 0.2489, 0.3349], ["Ga", 0.2511, 0.9981, 0.3353], ["Al", 0.0022, 0.7516, 0.3374], ["Ga", 0.2505, 0.5002, 0.337], ["Al", 0.4984, 0.2478, 0.336], ["Ga", 0.7489, 0.9974, 0.3372], ["Al", 0.5002, 0.7494, 0.3385], ["Ga", 0.7525, 0.504, 0.3351], ["As", 0.1246, 0.125, 0.294], ["As", 0.3754, 0.375, 0.294], ["As", 0.1246, 0.625, 0.294], ["As", 0.3754, 0.875, 0.294], ["As", 0.6246, 0.125, 0.294], ["As", 0.8754, 0.375, 0.294], ["As", 0.6246, 0.625, 0.294], ["As", 0.8754, 0.875, 0.294], ["Al", 0.0, 0.0, 0.252], ["Ga", 0.25, 0.25, 0.252], ["Al", 0.0, 0.5, 0.252], ["Ga", 0.25, 0.75, 0.252], ["Al", 0.5, 0.0, 0.252], ["Ga", 0.75, 0.25, 0.252], ["Al", 0.5, 0.5, 0.252], ["Ga", 0.75, 0.75, 0.252], ["As", 0.1246, 0.375, 0.21], ["As", 0.3754, 0.125, 0.21], ["As", 0.1246, 0.875, 0.21], ["As", 0.3754, 0.625, 0.21], ["As", 0.6246, 0.375, 0.21], ["As", 0.8754, 0.125, 0.21], ["As", 0.6246, 0.875, 0.21], ["As", 0.8754, 0.625, 0.21], ["Al", 0.0, 0.25, 0.168], ["Ga", 0.25, 0.0, 0.168], ["Al", 0.0, 0.75, 0.168], ["Ga", 0.25, 0.5, 0.168], ["Al", 0.5, 0.25, 0.168], ["Ga", 0.75, 0.0, 0.168], ["Al", 0.5, 0.75, 0.168], ["Ga", 0.75, 0.5, 0.168], ["As", 0.1246, 0.125, 0.126], ["As", 0.3754, 0.375, 0.126], ["As", 0.1246, 0.625, 0.126], ["As", 0.3754, 0.875, 0.126], ["As", 0.6246, 0.125, 0.126], ["As", 0.8754, 0.375, 0.126], ["As", 0.6246, 0.625, 0.126], ["As", 0.8754, 0.875, 0.126], ["Al", 0.9933, 0.0078, 0.0834], ["Ga", 0.2504, 0.2485, 0.0835], ["Al", 0.9987, 0.5008, 0.084], ["Ga", 0.2506, 0.7518, 0.0841], ["Al", 0.4976, 0.0012, 0.0828], ["Ga", 0.7497, 0.2502, 0.083], ["Al", 0.4961, 0.5014, 0.0829], ["Ga", 0.7511, 0.7506, 0.085], ["As", 0.1219, 0.3763, 0.042], ["As", 0.3652, 0.1185, 0.039], ["As", 0.12, 0.8796, 0.0443], ["As", 0.3774, 0.6357, 0.0404], ["As", 0.6143, 0.3655, 0.0412], ["As", 0.8747, 0.1343, 0.0372], ["As", 0.6285, 0.8752, 0.0442], ["As", 0.8784, 0.6269, 0.0409], ["Al", 0.0276, 0.2389, 0.9955], ["Ga", 0.2103, 0.0161, 0.9979], ["Al", 0.9797, 0.7856, 0.0015], ["Ga", 0.2611, 0.4923, 0.0029], ["Al", 0.4583, 0.2685, 0.9981], ["Ga", 0.7592, 0.9827, 0.9998], ["Al", 0.5339, 0.736, 0.9995], ["Ga", 0.7247, 0.5154, 0.0055], ["O", 0.3521, 0.2856, 0.6873], ["O", 0.0295, 0.6488, 0.7853], ["O", 0.6914, 0.221, 0.4566], ["O", 0.4773, 0.8198, 0.9619], ["La", 0.463, 0.1863, 0.7338], ["O", 0.1294, 0.1215, 0.4418], ["O", 0.5444, 0.0608, 0.8767], ["O", 0.433, 0.975, 0.7446], ["O", 0.8625, 0.0729, 0.5254], ["O", 0.3741, 0.389, 0.9865], ["O", 0.2537, 0.0656, 0.8491], ["La", 0.7715, 0.2565, 0.7424], ["La", 0.1212, 0.795, 0.8238], ["O", 0.3825, 0.449, 0.8389], ["La", 0.2289, 0.9525, 0.7188], ["O", 0.6375, 0.1833, 0.6961], ["La", 0.7521, 0.0129, 0.4722], ["La", 0.7335, 0.4054, 0.4965], ["O", 0.7746, 0.3381, 0.807], ["La", 0.2884, 0.7461, 0.9357], ["O", 0.0359, 0.7744, 0.5363], ["La", 0.4143, 0.6797, 0.845], ["O", 0.6217, 0.3669, 0.8898], ["O", 0.303, 0.7553, 0.7843], ["La", 0.5763, 0.4166, 0.8148], ["O", 0.3933, 0.6392, 0.7024], ["O", 0.452, 0.6059, 0.9092], ["O", 0.1173, 0.7641, 0.7013], ["O", 0.855, 0.3831, 0.5536], ["O", 0.5989, 0.2933, 0.5277], ["O", 0.9865, 0.314, 0.9521], ["O", 0.7816, 0.7714, 0.4724], ["O", 0.205, 0.7223, 0.4692], ["O", 0.3028, 0.2861, 0.4565], ["O", 0.1464, 0.0865, 0.6744], ["O", 0.2543, 0.6886, 0.6054], ["O", 0.3793, 0.6067, 0.5197], ["La", 0.0719, 0.7254, 0.6343], ["La", 0.3612, 0.4639, 0.6567], ["Tm", 0.5749, 0.9099, 0.9169], ["O", 0.6285, 0.6028, 0.8401], ["La", 0.492, 0.0275, 0.5461], ["O", 0.8427, 0.1699, 0.8939], ["O", 0.3308, 0.9294, 0.656], ["La", 0.4286, 0.7798, 0.6315], ["O", 0.6303, 0.6292, 0.9819], ["O", 0.7618, 0.4331, 0.6573], ["O", 0.4546, 0.8215, 0.5629], ["O", 0.9776, 0.55, 0.6142], ["La", 0.7092, 0.2485, 0.9414], ["La", 0.28, 0.117, 0.6185], ["O", 0.7245, 0.7091, 0.7555], ["O", 0.8807, 0.4494, 0.7336], ["O", 0.4916, 0.4323, 0.4648], ["O", 0.9365, 0.877, 0.8461], ["La", 0.2125, 0.6081, 0.7393], ["La", 0.7007, 0.1662, 0.8447], ["La", 0.9401, 0.0826, 0.664], ["La", 0.3499, 0.0883, 0.9115], ["La", 0.1472, 0.2787, 0.7112], ["La", 0.0465, 0.1963, 0.9], ["La", 0.1039, 0.4026, 0.5851], ["O", 0.5327, 0.4452, 0.6157], ["O", 0.7977, 0.1412, 0.6154], ["O", 0.7883, 0.0872, 0.7913], ["La", 0.9889, 0.0843, 0.7947], ["O", 0.1513, 0.4941, 0.683], ["O", 0.2513, 0.1577, 0.7585], ["O", 0.8733, 0.8785, 0.9813], ["O", 0.9514, 0.9417, 0.4561], ["O", 0.5965, 0.4051, 0.7446], ["La", 0.5117, 0.7902, 0.7381], ["O", 0.4962, 0.2064, 0.8033], ["O", 0.4825, 0.1206, 0.6079], ["O", 0.1158, 0.1304, 0.9747], ["O", 0.0487, 0.2659, 0.8342], ["O", 0.2108, 0.3971, 0.5266], ["La", 0.6275, 0.2464, 0.6332], ["La", 0.7323, 0.7677, 0.8219], ["La", 0.4242, 0.9925, 0.8192], ["O", 0.6447, 0.5491, 0.5376], ["O", 0.0057, 0.2974, 0.6537], ["O", 0.7037, 0.7965, 0.8943], ["La", 0.5771, 0.7196, 0.5125], ["O", 0.4945, 0.2238, 0.9502], ["La", 0.2575, 0.5013, 0.4725], ["O", 0.3901, 0.2066, 0.5251], ["O", 0.6662, 0.9168, 0.5259], ["O", 0.5491, 0.8276, 0.8071], ["O", 0.5248, 0.0501, 0.468], ["La", 0.6888, 0.5529, 0.7088], ["O", 0.8642, 0.3788, 0.4365], ["O", 0.8474, 0.9285, 0.698], ["O", 0.2112, 0.5348, 0.9523], ["O", 0.6056, 0.7576, 0.6741], ["O", 0.8687, 0.6716, 0.6777], ["O", 0.0781, 0.2016, 0.5706], ["La", 0.3851, 0.4149, 0.9142], ["Tm", 0.7749, 0.8148, 0.6527], ["La", 0.7607, 0.5375, 0.5952], ["O", 0.6244, 0.6183, 0.443], ["La", 0.9964, 0.7401, 0.4702], ["O", 0.753, 0.7425, 0.5932], ["La", 0.9309, 0.7823, 0.7357], ["O", 0.2496, 0.2687, 0.8947], ["O", 0.6863, 0.0301, 0.954], ["La", 0.2594, 0.7785, 0.5387], ["Tm", 0.4938, 0.2417, 0.4729], ["O", 0.9666, 0.1832, 0.7358], ["O", 0.2536, 0.9515, 0.95], ["O", 0.0434, 0.7304, 0.9582], ["O", 0.4111, 0.8649, 0.8825], ["La", 0.2008, 0.174, 0.5123], ["La", 0.258, 0.2808, 0.8192], ["Tm", 0.9501, 0.4652, 0.672], ["La", 0.9021, 0.822, 0.9114], ["O", 0.2183, 0.703, 0.8732], ["La", 0.968, 0.4457, 0.7961], ["O", 0.8855, 0.6198, 0.9011], ["O", 0.9409, 0.8948, 0.6214], ["Tm", 0.8911, 0.2033, 0.5662], ["O", 0.2897, 0.3494, 0.6056], ["O", 0.7792, 0.4494, 0.9585], ["O", 0.0708, 0.9214, 0.7667], ["O", 0.0473, 0.5361, 0.4599], ["La", 0.8662, 0.8807, 0.5571], ["O", 0.3929, 0.8589, 0.4464], ["La", 0.6715, 0.574, 0.9104], ["O", 0.276, 0.0049, 0.554], ["La", 0.4418, 0.4143, 0.5524], ["La", 0.9942, 0.5268, 0.9486], ["O", 0.1553, 0.4133, 0.7702]]}, "definitions": "The barrier for holes is the channel's valence edge less the insulator's, and that for electrons is the insulator's conduction edge less the channel's. By our own rule, the glass's valence edge passes over one filled level for every 20 anions, which in oxides usually puts it 0.2 to 0.7 eV under the highest, and with nitrogen can put it further. Its conduction edge passes over up to as many empty levels that are spread over fewer than ten atoms.", "run_times": ["r²SCAN and HSE06 on the channel's crystal in our DFT code (8 atoms): 41 s on 16 vCPUs (AMD EPYC).", "melt, quench and vibrations of the glass with PET-MAD, 6 runs (95 atoms): 990 to 1,668 s each on 4 vCPUs (AMD EPYC, Intel Xeon).", "r²SCAN relaxation of the glass in our DFT code, 6 runs (95 atoms): 172 to 1,456 s each on 16 vCPUs (AMD EPYC, Intel Xeon).", "levels of the glass in our DFT code, once with HSE06 and twice with dielectric-dependent PBE0, 6 runs (95 atoms): 275 to 495 s each on 16 vCPUs (AMD EPYC, Intel Xeon).", "melt and quench of the insulator on the channel with PET-MAD, 10 runs (220 atoms): 492 to 1,166 s each on 16 vCPUs (AMD EPYC, Intel Xeon).", "r²SCAN relaxation of the stack in our DFT code, 10 runs (220 atoms): 289 to 1,068 s each on 16 vCPUs (AMD EPYC, Intel Xeon)."]}